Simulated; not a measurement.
{"formula": "Na2CO3·10H2O", "space_group": "Cc", "property": "refractive index and optical absorption", "method": {"name": "r²SCAN+rVV10 by independent particles, moved to HSE06's gap, without excitons, local fields, phonons or spin–orbit coupling", "program": "dft", "known_error": "In our tests on three crystals of molecules or rare-gas atoms the refractive index was 6 to 9% too high, partly because their relaxed cells are denser than the measured ones."}, "notes": ["The onsets rest on HSE06's gap, which is too narrow in such crystals, and leave out excitons, which lower a real edge and so take back much of that error, or reverse it. In our two tests, that gap lay 0.3 and 0.4 eV above the measured edge of absorption.", "The remaining notes are on the crystal's structure and ground state.", "In a crystal of molecules, the gap in r²SCAN+rVV10 was typically 35 to 45% narrower than by G₀W₀ in our tests."], "values": {"refractive_index_at_long_wavelengths": 1.44, "electronic_permittivity": 2.07, "refractive_index_at_589_nm": 1.45, "refractive_index_at_589_nm_by_polarisation": {"along b": 1.43, "at 41° from a": 1.45, "at 16° from c": 1.46}, "birefringence_at_long_wavelengths": 0.033, "birefringence_at_589_nm": 0.035, "abbe_number": 78, "onset_of_direct_absorption_at_1_per_μm_eV": 7.63, "onset_above_band_gap_eV": 1.27, "onset_of_direct_absorption_at_10_per_μm_eV": 8.35, "direct_absorption_at_589_nm_per_μm": 0, "efficiency_of_an_ideal_solar_cell_0.5_μm_thick_by_direct_absorption_percent": 0.0}, "measured": ["Measured: refractive index 1.405 (at 589 nm).", "Measured: refractive index 1.425 (single listed value).", "Measured: refractive index 1.425 (monoclinic, single value)."], "structure": {"cell": {"a": 12.494, "b": 8.621, "c": 12.451, "beta": 115.05}, "sites": [["Na", "4a", -0.0016, 0.0373, -0.0029], ["Na", "4a", 0.2347, 0.4618, 0.7462], ["H", "4a", 0.0034, 0.4613, 0.2562], ["H", "4a", 0.0283, 0.2045, 0.6569], ["H", "4a", 0.0524, 0.369, 0.9349], ["H", "4a", 0.0518, 0.2545, 0.1898], ["H", "4a", 0.0995, 0.3828, 0.4968], ["H", "4a", 0.1373, 0.1149, 0.2427], ["H", "4a", 0.1356, 0.2331, 0.8526], ["H", "4a", 0.1588, 0.2836, 0.0344], ["H", "4a", 0.1839, 0.2442, 0.5619], ["H", "4a", 0.1966, 0.1226, 0.7964], ["H", "4a", 0.2461, 0.0125, 0.6517], ["H", "4a", 0.2546, 0.0187, 0.5303], ["H", "4a", 0.2614, 0.3706, 0.4704], ["H", "4a", 0.3022, 0.2237, 0.2131], ["H", "4a", 0.2917, 0.2627, 0.3874], ["H", "4a", 0.3483, 0.3262, 0.1375], ["H", "4a", 0.429, 0.2146, 0.0468], ["H", "4a", 0.4465, 0.2677, 0.851], ["H", "4a", 0.4732, 0.385, 0.7732], ["H", "4a", 0.4757, 0.0186, 0.6212], ["C", "4a", 0.3754, 0.0066, 0.8906], ["O", "4a", 0.0375, 0.4502, 0.1984], ["O", "4a", 0.0554, 0.1399, 0.1913], ["O", "4a", 0.0884, 0.2669, 0.9588], ["O", "4a", 0.1578, 0.2226, 0.7853], ["O", "4a", 0.1804, 0.3582, 0.5538], ["O", "4a", 0.2035, 0.0468, 0.5696], ["O", "4a", 0.2838, 0.3162, 0.1633], ["O", "4a", 0.2906, 0.061, 0.3028], ["O", "4a", 0.3016, 0.3682, 0.4171], ["O", "4a", 0.3643, 0.0348, 0.9862], ["O", "4a", 0.4335, 0.3757, 0.8264], ["O", "4a", 0.4546, 0.3156, 0.0857], ["O", "4a", 0.47, 0.0471, 0.8803]], "relaxed_in": "r²SCAN+rVV10", "starting_structure": "a measured one from the Crystallography Open Database"}, "ground_state": {"method": "r²SCAN+rVV10", "program": "dft", "energy_above_hull_meV_per_atom": 0, "magnetic_order": "none"}, "notes_on_the_results": {"notes": ["Every transition is moved up by 1.38 eV, which makes the least direct gap 6.35 eV, as in HSE06. That is also its band gap.", "The transition across r²SCAN+rVV10's least direct gap, at Γ, is forbidden or nearly so: its Kane energy 2|p|²/m is under 0.01 eV. The first transition at that point whose mean Kane energy is 1 eV or more lies 1.53 eV higher.", "Direct absorption that is under 1 per μm, but can still matter in a thick piece, begins at the least direct gap of 6.35 eV.", "Some polarisation reaches 1 per μm at 7.56 eV, and at 7.79 eV all of them do, a spread of 0.23 eV. The first polarisation lies at 6° from c and the last along b, 90° apart.", "Up to 13 eV, the mean ε₂, smoothed by 0.1 eV, has a peak of 2.1 at 9.0 eV."]}, "run_times": {"this_property": ["HSE06 single point with band energies (72 atoms, 15 k-points, bands at 5 k-points): 80 s on 16 vCPUs (Intel Xeon).", "r²SCAN+rVV10 single point with independent-particle optics (72 atoms, 40 k-points, 20-point k-mesh for the optics, 278 bands, k·p interpolation between the k-points): 38 s on 16 vCPUs (AMD EPYC).", "r²SCAN+rVV10 single point with independent-particle optics (72 atoms, 40 k-points, 1 k-point for the optics, 110 empty bands): 33 s on 16 vCPUs (AMD EPYC).", "Together these used 40 vCPU-minutes."]}}